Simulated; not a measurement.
{"film": "amorphous In–Ga–Zn oxide (In:Ga:Zn = 5:1:3)", "defect": "one added H", "method": "Plane-wave PAW DFT in VASP 6.6.1, with the potentials In_d, Ga_d_GW, Zn, O and H, at 450 eV, in a periodic amorphous cell of about 72 metal atoms, made self-consistent at the one k-point (¼, ¼, ¼). Each run begins with a rough one in PBEsol, which in a charged cell gives a BRMIX warning, as it starts from neutral atoms. Every run is a single point at a structure that r²SCAN relaxed in our DFT code, in a cell that a learned potential had quenched. A defect's structure is a minimum from a search about one site. It needn't be the lowest there, nor its charge the stable one. The cell has one defect for about 100 O, and a uniform background cancels any charge. Its O are matched to the perfect film's by the least movement, which also names any vacant site, and a distance from the defect is from the nearest of that site and its H. The O K edge is the absorption of X-rays by one O's 1s electron, in the dipole approximation, as the mean of three polarisations. The cell is made self-consistent, without spin, with a whole 1s electron or half of one taken from that O and from the cell, in the meta-GGA r²SCAN or LAK. With that density held, the empty levels are found at four special k-points. A line's energy is its level, plus the cost in total energy of the whole hole in the same functional, plus one constant for each method, which puts crystalline ZnO's highest peak at 537.6 eV, the median of seven published spectra, which span 1.1 eV. Lines are Gaussians, 1 eV wide at half height, and there are no vibrations or excitations of a second electron. Everything is for 528 to 548 eV. The edge is where the cross-section first reaches 0.25 Mb, the mean energy is weighted by it, and a peak is a maximum that stands out by 3% of the highest. An initial-state shift is the depth of r²SCAN's 1s level with no hole, less the mean in the perfect cell. For that, the levels of the half of the atoms that lie furthest from the defect are aligned with the perfect cell's. The O is the hydroxyl's, or at a vacancy the one within 4 Å whose level the vacancy changes most, up or down. It's compared with the O at the same site of the perfect film. A film's spectrum would be the mean over all its O. The initial-state shifts aren't corrected for the charged defect's periodic images or background. In, Ga and Zn count as bonded to O within 2.65, 2.35 and 2.5 Å, and to H within 2.45, 2.2 and 2.25, and H to O within 1.3.", "film's_making": "The film is modelled by 6 cubic, periodic and stoichiometric cells of 168 atoms, with no surface and no hydrogen of their own. A learned potential cooled each from a melt, at 10 K/ps from 1,900 to 700 K, at no pressure. 2 more of this film's cells were dropped for beginning to crystallise. r²SCAN relaxed the cells to zero pressure, though a cube keeps a shear stress of about 1 GPa, and aged them: it put a vacancy (neutral, and +2) or a proton at each O, or a hydride beside each metal atom, relaxed, undid that and relaxed again, and kept any form that was over 0.04 eV lower with no O–O or metal–metal bond. A wider search can still find lower ones. A sputtered or ALD film isn't made so, and its structure may differ.", "known_errors": "At three sites in r²SCAN with a whole hole, a 3×3×3 mesh in place of the four k-points changed the cross-section by 1% on average, and moved the edge and peaks by at most 0.1 eV, though a faint peak can come or go. No larger cell was tried, and no second code has repeated a spectrum.", "lab_check": "Six measured peaks of crystalline β-Ga₂O₃, In₂O₃ and Mg(OH)₂ were compared with our nearest ones. On the scale that we had fixed beforehand, from the highest peaks of ZnO and MgO, r²SCAN's with a whole hole were 1.0 eV off on average, or 30% of the peaks' spacing, which misses our bar of 15%. That matched different peaks of MgO, so after seeing the spectra we set the scale here on ZnO alone. On it the miss is 0.5 eV (15%) with a whole hole in either functional, which is no fresh test. Half a hole does as well on the oxides, but gives no separate first peak in the hydroxide. The heights weren't checked, and we found no measured spectrum of a film like these or of a defect.", "series": "O K edges: added H atoms in amorphous In–Ga–Zn oxide (In:Ga:Zn = 5:1:3)", "cell": {"name": "cell 2, site 135", "atoms_with_no_defect": "In40 Ga8 Zn24 O96", "side_Å": 12.97, "film's_density_g/cm³": 6.31}, "charge": "+1", "hydrogen_is": "a hydroxyl", "atoms_within_4_Å_of_the_defect_or_described_below,_by_their_numbers_in_this_cell,_xyz_in_Å": "H 168: 0.00 0.00 0.00; O 79: -0.35 -0.77 0.54; O 157: 0.35 1.34 -0.94; Zn 50: -1.38 0.60 1.65; Ga 40: 1.12 -1.99 0.78; In 27: 1.23 -0.24 -2.19; O 134: -2.42 0.70 -0.18; O 107: 2.07 -1.52 -0.71; O 135: -1.08 -0.52 -2.41; In 1: -2.24 -1.43 -0.89; In 15: -1.52 1.49 -1.92; In 10: 1.12 2.60 0.61; O 142: -0.17 2.04 2.21; O 124: 2.71 1.33 0.91; O 99: 2.13 -1.50 2.20; O 122: 0.15 -3.53 0.97; O 136: -1.28 -3.12 -1.86; O 144: -2.53 -0.23 2.97; O 85: -3.06 -2.31 0.78; O 110: 3.20 0.62 -2.21", "O": "atom 79", "is": "a hydroxyl's O", "neighbours_(and_how_many_O_each_metal_has)": "Ga at 1.92 Å (4 O), Zn at 2.04 Å (4 O), In at 2.47 Å (6 O); H at 1.002 Å", "from_the_defect_Å": 1.0, "in_the_perfect_film": "Ga at 1.83 Å (4 O), Zn at 1.92 Å (4 O), In at 2.12 Å (5 O)", "moved_from_there_Å": 0.12, "initial-state_shift_in_r²SCAN_eV": 0.71, "of_which_the_change_from_the_perfect_film_eV": 1.35, "absorption_in_the_perfect_film": {"cross-section_in_Mb_at_every_0.5_eV_from_528_eV": {"r²SCAN, whole hole": "0.00 0.00 0.00 0.00 0.01 0.02 0.05 0.13 0.25 0.40 0.49 0.51 0.55 0.66 0.86 1.02 1.10 0.99 0.86 0.86 0.91 0.96 0.86 0.68 0.53 0.43 0.39 0.37 0.36 0.37 0.37 0.33 0.32 0.34 0.36 0.38 0.38 0.35 0.33 0.34 0.38", "r²SCAN, half a hole": "0.00 0.00 0.00 0.01 0.02 0.05 0.10 0.18 0.29 0.37 0.40 0.42 0.47 0.59 0.75 0.92 1.07 1.10 1.02 0.98 1.06 1.18 1.18 1.00 0.75 0.61 0.55 0.50 0.47 0.48 0.45 0.40 0.40 0.42 0.44 0.45 0.42 0.39 0.39 0.43 0.44", "LAK, whole hole": "0.00 0.00 0.00 0.00 0.01 0.02 0.06 0.14 0.27 0.41 0.49 0.51 0.54 0.66 0.85 1.02 1.09 0.96 0.82 0.83 0.88 0.91 0.79 0.63 0.51 0.42 0.38 0.37 0.36 0.36 0.36 0.33 0.32 0.34 0.36 0.37 0.37 0.34 0.32 0.33 0.37"}, "peaks_in_eV_(and_Mb)": {"r²SCAN, whole hole": "535.9 (1.10), 538.5 (0.96), 545.7 (0.38)", "r²SCAN, half a hole": "536.3 (1.11), 538.7 (1.21), 545.2 (0.45)", "LAK, whole hole": "535.9 (1.09), 538.4 (0.91), 545.6 (0.37)"}, "edge_eV": {"r²SCAN, whole hole": 531.99, "r²SCAN, half a hole": 531.82, "LAK, whole hole": 531.92}, "mean_energy_eV": {"r²SCAN, whole hole": 538.71, "r²SCAN, half a hole": 539.07, "LAK, whole hole": 538.66}}, "absorption_with_the_defect": {"cross-section_in_Mb_at_every_0.5_eV_from_528_eV": {"r²SCAN, whole hole": "0.00 0.00 0.00 0.00 0.00 0.00 0.00 0.00 0.01 0.03 0.07 0.16 0.28 0.40 0.52 0.63 0.73 0.91 1.21 1.56 1.60 1.43 1.38 1.31 1.04 0.74 0.57 0.50 0.45 0.42 0.40 0.39 0.38 0.36 0.32 0.27 0.28 0.32 0.34 0.36 0.35", "r²SCAN, half a hole": "0.00 0.00 0.00 0.00 0.00 0.00 0.00 0.01 0.02 0.05 0.10 0.18 0.25 0.32 0.38 0.45 0.57 0.68 0.83 1.06 1.24 1.28 1.38 1.55 1.57 1.37 1.12 0.88 0.73 0.67 0.63 0.58 0.55 0.52 0.42 0.36 0.38 0.40 0.42 0.41 0.39", "LAK, whole hole": "0.00 0.00 0.00 0.00 0.00 0.00 0.00 0.00 0.01 0.03 0.06 0.14 0.26 0.39 0.52 0.63 0.72 0.87 1.17 1.56 1.64 1.43 1.33 1.25 1.02 0.73 0.55 0.49 0.45 0.41 0.40 0.40 0.37 0.35 0.33 0.28 0.27 0.31 0.34 0.36 0.35"}, "peaks_in_eV_(and_Mb)": {"r²SCAN, whole hole": "537.8 (1.64)", "r²SCAN, half a hole": "539.8 (1.60)", "LAK, whole hole": "537.8 (1.67)"}, "edge_eV": {"r²SCAN, whole hole": 533.89, "r²SCAN, half a hole": 533.97, "LAK, whole hole": 533.94}, "mean_energy_eV": {"r²SCAN, whole hole": 539.52, "r²SCAN, half a hole": 540.25, "LAK, whole hole": 539.54}}, "change_from_the_perfect_film_eV": {"edge": {"r²SCAN, whole hole": 1.9, "r²SCAN, half a hole": 2.15, "LAK, whole hole": 2.02}, "mean energy": {"r²SCAN, whole hole": 0.81, "r²SCAN, half a hole": 1.18, "LAK, whole hole": 0.88}}, "run_times": ["r²SCAN ground state, with core levels and field gradients, in VASP, 2 runs (168 to 169 atoms): 593 to 681 s each on 16 vCPUs (AMD EPYC, Intel Xeon).", "r²SCAN single point with a core hole, and its absorption at that density, in VASP, 2 runs (168 to 169 atoms): 1,842 to 2,370 s each on 16 vCPUs (AMD EPYC, Intel Xeon).", "r²SCAN single point with half a core hole, and its absorption at that density, in VASP, 2 runs (168 to 169 atoms): 2,609 to 2,699 s each on 16 vCPUs (AMD EPYC, Intel Xeon).", "LAK single point with a core hole, and its absorption at that density, in VASP, 2 runs (168 to 169 atoms): 1,979 to 3,072 s each on 16 vCPUs (AMD EPYC, Intel Xeon).", "LAK ground state, with core levels and field gradients, in VASP, 2 runs (168 to 169 atoms): 1,091 to 1,265 s each on 16 vCPUs (AMD EPYC)."]}